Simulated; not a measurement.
{"formula": "K2HgTiS4", "space_group": "I-4", "property": "effective masses", "method": {"name": "r²SCAN+rVV10 without spin–orbit coupling or phonons, as the bare bands' conductivity masses, averaged over each edge's carriers at 300 K", "program": "The DFT code and BoltzTraP2 26.3.1", "known_error": "In our tests against HSE06 with spin–orbit coupling, r²SCAN's mean masses were 8% off for the electrons of 12 semiconductors and 13% off for the holes of nine, which were mostly too light."}, "notes": ["A carrier's mass is the harmonic mean over directions.", "The distance to the next band is the least at one k-point, among the states within 0.1 eV of the edge.", "Coordinates of k are in the reciprocal axes of the conventional cell.", "The remaining notes are on the crystal's structure and ground state.", "The gap in r²SCAN+rVV10 is typically 20 to 30% too narrow, by our tests."], "values": {"electron_mass_mₑ": 0.75, "electron_masses_by_direction_mₑ": {"in the ab plane": 0.85, "along c": 0.61}, "electron_density_of_states_mass_mₑ": 0.72, "effective_density_of_conduction_states_at_300_K_per_cm3": 1.5e+19, "conduction_bottom_at": "zone-boundary point k = (0, 0, 1)", "distance_to_the_next_conduction_band_eV": 0.83, "hole_mass_mₑ": 2.0, "hole_masses_by_direction_mₑ": {"in the ab plane": 2.2, "along c": 1.7}, "hole_density_of_states_mass_mₑ": 5.7, "effective_density_of_valence_states_at_300_K_per_cm3": 3.4e+20, "valence_top_at": "near k = (0.16, 0.8, 0)", "distance_to_the_next_valence_band_eV": 0.31}, "structure": {"cell": {"a": 7.235, "c": 8.283}, "sites": [["K", "2a", 0, 0, 0], ["K", "2c", 0, 0.5, 0.25], ["Hg", "2b", 0, 0, 0.5], ["Ti", "2d", 0, 0.5, 0.75], ["S", "8g", 0.1637, 0.2835, 0.6125]], "relaxed_in": "r²SCAN+rVV10", "starting_structure": "a calculated one from the Alexandria database"}, "ground_state": {"method": "r²SCAN+rVV10", "program": "dft", "energy_above_hull_meV_per_atom": 70, "magnetic_order": "none"}, "run_times": {"this_property": ["r²SCAN+rVV10 single point with band energies, 2 runs (8 atoms, 4×4×4 k-mesh): 7 s (bands at 1 k-point) and 14 s (bands at 42 k-points) on 4 vCPUs (Intel Xeon).", "r²SCAN+rVV10 single point with band energies, 4 runs (8 atoms, 4×4×4 k-mesh): from 13 s (bands at 254 k-points) to 26 s (bands at 320 k-points) on 16 vCPUs (Intel Xeon), summing to 78 s.", "BoltzTraP2, band interpolation and Boltzmann transport (8 atoms, 4 bands, 496 irreducible k-points): 4 s on 4 vCPUs (AMD EPYC).", "Together these used 22 vCPU-minutes."]}}